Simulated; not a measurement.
{"formula": "Ba2GaTeS5", "space_group": "Cmc2_1", "property": "electric field gradients and quadrupole couplings", "method": {"name": "r²SCAN+rVV10", "program": "dft", "known_error": "In our tests on 74 crystals, 83 quadrupole couplings of various elements lay typically 10% from the measured ones, and within 25% four times in five, though small ones can be far off."}, "notes": ["The gradients are for atoms at rest. Vzz is the tensor's principal value of largest size. A coupling is the size of eQVzz/h, for the isotope's tabulated quadrupole moment Q (Stone, IAEA, INDC(NDS)-0833, 2021). A site's number counts its element's sites in the structure's order.", "Spin–orbit coupling is left out, which can move the gradients at and beside Te. In our tests it moved some heavy elements' by next to nothing, and Bi's in Bi₂Se₃ by over half."], "caution": "Some of these results are doubtful; see the notes after them.", "values": {"sites": {"Ba1": {"Vzz_1e21_V_per_m2": 2.43, "asymmetry": 0.53, "isotope": "137Ba", "quadrupole_coupling_size_MHz": 13.9, "highest_NQR_line_MHz": 7.24}, "Ba2": {"Vzz_1e21_V_per_m2": 5.95, "asymmetry": 0.3, "isotope": "137Ba", "quadrupole_coupling_size_MHz": 34.0, "highest_NQR_line_MHz": 17.2}, "Ga": {"Vzz_1e21_V_per_m2": -6.27, "asymmetry": 0.08, "Vzz_axis": "at 32° to its shortest bond (to S)", "isotope": "69Ga", "quadrupole_coupling_size_MHz": 25.9, "highest_NQR_line_MHz": 13.0}, "Te": {"Vzz_1e21_V_per_m2": -59.6, "asymmetry": 0.22}, "S1": {"Vzz_1e21_V_per_m2": 12.5, "asymmetry": 0.25, "isotope": "33S", "quadrupole_coupling_size_MHz": 20.9, "highest_NQR_line_MHz": 10.6}, "S2": {"Vzz_1e21_V_per_m2": 18.1, "asymmetry": 0.68, "isotope": "33S", "quadrupole_coupling_size_MHz": 30.3, "highest_NQR_line_MHz": 16.3}, "S3": {"Vzz_1e21_V_per_m2": 8.63, "asymmetry": 0.06, "isotope": "33S", "quadrupole_coupling_size_MHz": 14.5, "highest_NQR_line_MHz": 7.25}, "S4": {"Vzz_1e21_V_per_m2": 17.8, "asymmetry": 0.02, "isotope": "33S", "quadrupole_coupling_size_MHz": 29.8, "highest_NQR_line_MHz": 14.9}, "S5": {"Vzz_1e21_V_per_m2": 9.48, "asymmetry": 0.06, "isotope": "33S", "quadrupole_coupling_size_MHz": 15.9, "highest_NQR_line_MHz": 7.96}}}, "structure": {"cell": {"a": 4.293, "b": 17.38, "c": 12.736}, "sites": [["Ba", "4a", 0, 0.1069, 0], ["Ba", "4a", 0, 0.1376, 0.3613], ["Ga", "4a", 0, 0.4448, 0.2751], ["Te", "4a", 0, 0.2078, 0.6479], ["S", "4a", 0, 0.0289, 0.6868], ["S", "4a", 0, 0.2926, 0.0424], ["S", "4a", 0, 0.3219, 0.3344], ["S", "4a", 0, 0.3461, 0.6771], ["S", "4a", 0, 0.4834, 0.9218]], "relaxed_in": "r²SCAN+rVV10", "starting_structure": "a calculated one from the Alexandria database"}, "ground_state": {"method": "r²SCAN+rVV10", "program": "dft", "energy_above_hull_meV_per_atom": 97, "magnetic_order": "none"}, "notes_on_the_results": {"notes": ["Among the atoms of Ga, Vzz lies along 2 different directions.", "By Löwdin's projections, Ga's p orbital along the axis of Vzz holds 0.59 electrons, and the two across it 0.55 each on average. These counts move charge from anions to cations, so they compare only between sites with like neighbours, and to about 0.03 electron. In our tests an imbalance of under 0.2 electron followed the gradient poorly.", "At Ba1, Ba2, Te, S1, S2, S3, S4 and S5, a coarser mesh of k-points may change the gradient by up to a quarter, or by 0.04 × 10²¹ V/m² where it is small."]}, "run_times": {"this_property": ["r²SCAN+rVV10 single point with electric field gradients, 2 runs (18 atoms): 24 s (180 k-points) and 39 s (432 k-points) on 16 vCPUs (AMD EPYC).", "r²SCAN+rVV10 single point (18 atoms, 180 k-points): 39 s on 16 vCPUs (AMD EPYC).", "Together these used 27 vCPU-minutes."]}}